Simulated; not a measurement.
{"formula": "NiPd3Si4", "space_group": "P2_1/m", "property": "dilute substitutional solute", "of": {"solute": "Sc"}, "method": {"name": "r²SCAN supercell, relaxed in a fixed cell and corrected for its strain", "program": "dft", "known_error": "In pure non-magnetic metals, plain r²SCAN missed 22 measured heats of solution by 0.13 eV on average and up to 0.5, 32 changes of volume by 0.6 Å³ and up to 3.8, with transition metals' the worst, and 18 bindings with a vacancy by 0.07 eV and up to 0.2, and all three heats at saturation were 0.3 to 0.7 eV too high; no compound was checked."}, "notes": ["One atom of Sc took the place of one of Si or Ni or Pd in a supercell of 96 atoms that repeats every 10.9 Å, and the atoms were relaxed in the fixed cell. Each of eight unlike sites was calculated.", "No site between the atoms was calculated. Each relaxation kept its starting symmetry, so a lower form with less would have been missed. Zero-point motion and the entropy of vibrations are left out.", "An element's sites are numbered in the order in which the structure lists them."], "values": {"replaces": "Si", "site": ["Si", "2e", 0.6971, 0.25, 0.7975], "heat_of_solution_from_its_element_eV": -0.6, "chemical_potential_of_the_replaced_atom_for_that_heat_from_its_element_eV": 0.0, "heat_of_solution_at_saturation_eV": 1.57, "change_of_volume_Å3_per_solute_atom": 6.3}, "structure": {"cell": {"a": 5.471, "b": 3.431, "c": 12.009, "beta": 90.19}, "sites": [["Ni", "2e", 0.0029, 0.25, 0.1501], ["Pd", "2e", 0.0065, 0.25, 0.6601], ["Pd", "2e", 0.501, 0.25, 0.0936], ["Pd", "2e", 0.5048, 0.25, 0.5995], ["Si", "2e", 0.1565, 0.25, 0.9619], ["Si", "2e", 0.1767, 0.25, 0.463], ["Si", "2e", 0.6821, 0.25, 0.2787], ["Si", "2e", 0.6971, 0.25, 0.7975]], "relaxed_in": "r²SCAN", "starting_structure": "an ordered model of a disordered alloy, made by putting other elements into a structure from the Materials Project or the Crystallography Open Database and relaxing it with the learned potential PET-OMat"}, "ground_state": {"method": "r²SCAN", "program": "dft", "energy_above_hull_meV_per_atom": 37, "magnetic_order": "none"}, "notes_on_the_results": {"notes": ["Its heat of solution on Si4 is −0.60 eV, counted from hcp Sc (space group P6_3/mmc, ferromagnetic in r²SCAN, unlike the real metal; the moments lower it by about 40 meV per atom), so dissolving it gives off heat. That is for the growth of the host that favours the solute most, with a chemical potential, counted from the element at 0 K, of 0.00 eV for Si, in equilibrium with solid NiSi₂ from the Materials Project and solid Pd₂Si from the Materials Project. It would be −0.60 eV on Si1, −0.57 eV on Si2, −0.42 eV on Si3, −0.26 eV on Ni, −0.21 eV on Pd1, −0.05 eV on Pd3 and 0.12 eV on Pd2, in the growth that favours each. At saturation the heat on Si4 is 1.57 eV, with chemical potentials, counted from the elements at 0 K, of −2.18 eV for Sc and 0.00 eV for Si, in equilibrium with solid NiSi₂ from the Materials Project, solid Pd₂Si from the Materials Project and solid ScPd₂Si₂ (structure by analogy). That heat depends on how stable solid ScPd₂Si₂ really is, for which only a predicted structure was used. The higher that is, the less dissolves. The host lies 37 meV per atom above its competing phases, which set the chemical potentials. Its own atoms' are on average that much higher, and one element's may be several times that, which would shift the heats.", "Relaxing moves the nearest atoms: 4 Pd by between 0.02 Å inwards and 0.31 Å outwards; 2 Ni by 0.19 Å outwards on average. By the cell's stress and the host's bulk modulus, each atom of Sc would swell the crystal by 6.3 Å³, or 44% of a mean atom's volume. For the fixed cell's strain, 0.01 eV has been taken off its energy there. The Sc has next to no moment."]}, "run_times": {"this_property": ["Choice of a supercell: 2 s on 16 vCPUs (AMD EPYC).", "r²SCAN single point, 19 runs: from 22 s (16 atoms, 648 k-points) to 7.1 min (96 atoms, 108 k-points) on 16 vCPUs, summing to 73 min.", "r²SCAN relaxation in a fixed cell, 16 runs (96 atoms, 12 k-points): from 83 s (4 steps) to 2.7 min (6 steps) on 16 vCPUs (AMD EPYC), summing to 30 min.", "Together these used 27 vCPU-hours.", "Its runs, timed or not, include those on the perfect crystal, but not any shared ones behind its elements' energies and its competing phases."]}}